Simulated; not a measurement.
{"formula": "C14H14Br4O5", "space_group": "P-1", "property": "Bader charges", "method": {"name": "r²SCAN+rVV10, with Bader's analysis of the density", "program": "our DFT code", "known_error": "In our tests on over 100 crystals, our DFT code's and VASP's mean charges of an element differed by 0.01 e in the median, and by about 0.3 e at most, in perchlorates, where our DFT code's match a calculation with all the electrons."}, "notes": ["Sites are numbered by element in the order of the structure's list, and are given only where an element's atoms differ by 0.05 e or more.", "A Bader charge is not an oxidation state: in a salt it's usually smaller, and in an alloy it also counts how the atoms share the space.", "Our own script averages the atoms' charges, and gives any maximum of the density on a bond between two like atoms of a non-metal or metalloid to those atoms.", "The remaining notes are on the crystal's structure and ground state.", "In a crystal of molecules, the gap in r²SCAN+rVV10 was typically 35 to 45% narrower than by G₀W₀ in our tests."], "values": {"mean_charges_e": {"C": 0.15, "H": 0.31, "O": -1.22, "Br": -0.09}, "charges_of_unlike_sites_e": {"C1": 0.0, "C2": 0.01, "C3": 0.5, "C4": -0.1, "C5": 0.64, "C6": -0.09, "C7": 0.06, "C8": 0.06, "C9": -0.09, "C10": 0.6, "C11": -0.1, "C12": 0.02, "C13": 0.02, "C14": 0.53, "H1": 0.07, "H2": 0.64, "H3": 0.63, "H4": 0.07, "H5": 0.06, "H6": 0.09, "H7": 0.63, "H8": 0.64, "H9": 0.09, "H10": 0.6, "H11": 0.05, "H12": 0.05, "H13": 0.65, "H14": 0.09, "O1": -1.22, "O2": -1.21, "O3": -1.26, "O4": -1.18, "O5": -1.22}, "mean_basin_volumes_Å3": {"C": 9.1, "H": 4.5, "O": 16.3, "Br": 35.3}}, "structure": {"cell": {"a": 6.738, "b": 8.335, "c": 15.445, "alpha": 99.71, "beta": 92.9, "gamma": 100.96}, "sites": [["C", "2i", 0.0144, 0.4366, 0.1768], ["C", "2i", 0.0136, 0.348, 0.2451], ["C", "2i", 0.0441, 0.6479, 0.9174], ["C", "2i", 0.0634, 0.4321, 0.3312], ["C", "2i", 0.0666, 0.6111, 0.1951], ["C", "2i", 0.1113, 0.6911, 0.2827], ["C", "2i", 0.1121, 0.6036, 0.3517], ["C", "2i", 0.3759, 0.1926, 0.7538], ["C", "2i", 0.3755, 0.2561, 0.6763], ["C", "2i", 0.412, 0.4264, 0.676], ["C", "2i", 0.4162, 0.3052, 0.8324], ["C", "2i", 0.4499, 0.5371, 0.7568], ["C", "2i", 0.4538, 0.4755, 0.8348], ["C", "2i", 0.4845, 0.7207, 0.756], ["H", "2i", 0.0272, 0.7865, 0.7688], ["H", "2i", 0.1047, 0.8097, 0.1407], ["H", "2i", 0.0573, 0.0617, 0.0923], ["H", "2i", 0.0883, 0.3609, 0.0442], ["H", "2i", 0.1508, 0.586, 0.9481], ["H", "2i", 0.1505, 0.6684, 0.419], ["H", "2i", 0.1682, 0.9394, 0.0346], ["H", "2i", 0.2555, 0.83, 0.8942], ["H", "2i", 0.3483, 0.06, 0.7523], ["H", "2i", 0.3707, 0.405, 0.5507], ["H", "2i", 0.3649, 0.2379, 0.2657], ["H", "2i", 0.3747, 0.7432, 0.707], ["H", "2i", 0.4, 0.1157, 0.1362], ["H", "2i", 0.4837, 0.5614, 0.897], ["O", "2i", 0.067, 0.6879, 0.1256], ["O", "2i", 0.1297, 0.8207, 0.9251], ["O", "2i", 0.1683, 1.0011, 0.0947], ["O", "2i", 0.4149, 0.4925, 0.602], ["O", "2i", 0.4665, 0.816, 0.8395], ["Br", "2i", 0.0651, 0.3057, 0.4224], ["Br", "2i", 0.1661, 0.9262, 0.3101], ["Br", "2i", 0.3294, 0.1083, 0.5663], ["Br", "2i", 0.4166, 0.2236, 0.9405]], "relaxed_in": "r²SCAN+rVV10", "starting_structure": "a measured one from the Crystallography Open Database"}, "ground_state": {"method": "r²SCAN+rVV10", "program": "our DFT code", "energy_above_hull_meV_per_atom": 236, "magnetic_order": "none"}, "notes_on_the_results": {"notes": ["The remaining notes are on the crystal's structure and ground state.", "Its volume ends 7% smaller than in the measured structure from which it began. The calculation leaves out thermal and zero-point expansion."]}, "run_times": {"this_property": ["Our DFT code, r²SCAN+rVV10 single point with Bader charges (74 atoms, 50 k-points): 29 s on 16 vCPUs (AMD EPYC)."]}}